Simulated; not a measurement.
{"step": "COH* → CO* + H*", "face": "C54-TiSi₂(131)", "about": "Part of a network of reactions for the thermal atomic layer deposition of TiSi2 on itself. The slab was cut from the crystal at rev-vdW-DF2's lattice (a = 4.805, b = 8.267, c = 8.541 Å), and is 7.5 Å thick, with its lowest 50% of atoms held and Si and Ti outermost. In rev-vdW-DF2 its surface energy is 10% above that of the lowest face that was tried, (111), at chemical potentials midway between those of the film's equilibria with its two neighbouring solids. In rev-vdW-DF2's tests of this slab with Cl, CO and an adatom, a finer k-mesh than the energies' moved an energy of adsorption by up to 0.01 eV (0.8%), a wider cell (where the site was the same) by 0.008 eV (0.5%), and more held layers by 0.01 eV (0.7%), where the percentages are of those energies' mean size. By rev-vdW-DF2's static energies this ending would take up more Si even at the film's Si-poor limit, so a lone fragment here binds to a face that would probably be partly covered. The film is taken to be this form of the crystal, though it may grow in another, or be amorphous.", "method": "Plane-wave PAW DFT in our DFT code. rev-vdW-DF2 made the structures and vibrations, from starts that learned potentials proposed, and r²SCAN+rVV10, optB88-vdW and RPBE are single points on those structures. optB88-vdW is close kin to rev-vdW-DF2, so their agreement shows little, and RPBE has no dispersion, so it binds large fragments too weakly. A star marks what is adsorbed. Each fragment is alone in its cell on a clean face, where a film that grows is crowded and rough. Energies are electronic, with no zero-point energy unless they say so. The slab is Ti24Si48, with its lowest 36 atoms held, in a cell of 1.11 nm² by 22.5 Å, with a dipole correction. Its k-mesh is 2×2 shifted for structures and 3×3 shifted for energies, which are extrapolated from a Gaussian smearing of 0.2 eV. Each energy had a search for lower electronic states. rev-vdW-DF2's also tested for a magnet, and the other methods have spin only where it found one. Wavenumbers are with the slab held still, so by the reduced mass the stretch of a bond to one of its atoms is too low, by up to about half where that atom is much the lighter. Reactants and products are each at their lowest found, and apart, from runs that aren't among those timed here. Atoms count as bonded within 1.22 times the sum of their covalent radii plus 0.1 Å, and hollows of different stacking aren't told apart.", "search": "The learned potential PET-MAD began 18 scans and 40 guesses with the bonds half made, and refined the lowest, which it also tried at 24 other places. Another learned potential climbed from 32 copies of the lowest tops. DFT tried 4 of the lowest paths, and a lower one may exist. Moves between sites and conformers are taken to be faster than the step. One calculator jumped between all these structures, which is the likely cause of any warning on its trajectory's energy.", "known_errors": ["Against 15 barriers of small molecules on Ru, Rh, Ir and NiAl, derived from measurements (three are those of functionals that match molecular beams, one of them RPBE), the mean absolute error was 0.41 eV (46% of the mean size) in rev-vdW-DF2, 0.50 (55%) in r²SCAN+rVV10, 0.35 (39%) in optB88-vdW and 0.16 (18%) in RPBE. On average rev-vdW-DF2 put the 7 from the gas 0.56 eV (77%) too low, the 5 splittings on the surface 0.29 eV (31%) too low and the 3 recombinations 0.28 eV (22%) too high. In rev-vdW-DF2, 29 differences between them of over 0.2 eV (0.87 on average) were 58% off, and 86% had the right sign. So rev-vdW-DF2 missed our pass mark (0.2 eV and 25%, with differences under 50% off and 85% right in sign). RPBE met it. Trends between faces are barely tested. No measured case had a halogen, a precursor or a large ligand, or was on Mo or a silicide.", "A random 162 steps were searched again on PET-MAD alone, about three times as hard and from another seed. In rev-vdW-DF2 its top was over 0.1 eV lower (about 14% of a typical barrier) in 24, and that much higher in 11. Only 10 of the lower ones were converged saddles that lead to the products, and those were at most 0.5 eV lower.", "As a test of the program alone, VASP made r²SCAN+rVV10 single points on the same structures for 1099 steps of smaller fragments without spin. Its barriers differed from our DFT code's by a mean 0.004 eV (0.6% of their mean size), and by at most 0.03."], "outcome": "The top is a saddle that was converged on DFT's forces, with a negative curvature along its mode. DFT relaxations from its two sides gave the structures before and after it. Those could stop at 0.05 eV/Å, so either may be a shelf and no true minimum.", "top_above_the_reactants_eV": {"rev-vdW-DF2": 0.64, "r²SCAN+rVV10": 0.71, "optB88-vdW": 0.68, "RPBE": 0.69, "range": "0.07 eV, 10% of their mean size (0.07 eV without RPBE)"}, "reaction_energy_eV": {"rev-vdW-DF2": -0.87, "r²SCAN+rVV10": -0.81, "optB88-vdW": -0.88, "RPBE": -0.84, "range": "0.07 eV, 8% of their mean size (0.07 eV without RPBE)", "signs": "agree"}, "rates": {"about": "By transition-state theory, at kT/h over the highest in free energy of the top and the two sides, with no tunnelling, diffusion or count of equivalent paths. Where two fragments meet, a constant is per site, and is to be multiplied by both coverages. The adsorbate's atoms vibrate harmonically on a rigid slab, with imaginary modes and those under 50 cm⁻¹ raised to that, which understates the entropy of what is loosely bound.", "°C": [200, 300, 400], "forward": {"rev-vdW-DF2_zero_point_change_to_the_top_eV": -0.17, "rev-vdW-DF2_prefactor_over_the_top_at_300_°C_per_s": "5.6e+12", "log10_rate_constant_per_s": {"rev-vdW-DF2": [7.6, 8.6, 9.2], "r²SCAN+rVV10": [6.9, 8.0, 8.7], "optB88-vdW": [7.2, 8.2, 8.9], "RPBE": [7.2, 8.2, 8.9], "range": [0.7, 0.6, 0.5], "range_without_RPBE": [0.7, 0.6, 0.5]}}, "backward": {"rev-vdW-DF2_zero_point_change_to_the_top_eV": -0.03, "rev-vdW-DF2_prefactor_over_the_top_at_300_°C_per_s": "4.3e+12", "log10_rate_constant_per_s": {"rev-vdW-DF2": [-3.2, -0.4, 1.6], "r²SCAN+rVV10": [-3.3, -0.5, 1.5], "optB88-vdW": [-3.7, -0.8, 1.2], "RPBE": [-3.3, -0.5, 1.5], "range": [0.5, 0.4, 0.4], "range_without_RPBE": [0.5, 0.4, 0.4]}}}, "in_rev-vdW-DF2": {"apart": {"COH*": "C to 1 Si and 2 Ti; O to 1 Ti", "CO*": "C to 1 Si and 2 Ti; O to 1 Ti", "H*": "H to 2 Ti"}, "along_the_path": {"before": {"eV_against_the_top_on_the_structures_mesh": -0.6, "parting_O2–H3_Å": 0.98, "bonded": "C to 1 Si and 2 Ti; O to 1 Ti"}, "top": {"eV_against_the_top_on_the_structures_mesh": 0.0, "parting_O2–H3_Å": 1.26, "bonded": "C to 1 Si and 2 Ti; O to 1 Ti; H to 1 Ti"}, "after": {"eV_against_the_top_on_the_structures_mesh": -1.22, "parting_O2–H3_Å": 2.57, "bonded": "C to 1 Si and 2 Ti; O to 1 Ti; H to 1 Si and 1 Ti"}}, "at_the_top": {"bonds_to_the_slab_Å": {"C1–Si(s)": [1.94], "C1–Ti(s)": [2.0, 2.24], "O2–Ti(s)": [2.1], "H3–Ti(s)": [1.99]}, "own_bonds_Å": {"C1–O2": 1.36}, "bader_charge_e": -1.46, "bader_charges_e": {"C1": -0.61, "O2": -1.02, "H3": 0.17}, "work_function_eV": {"clean": 4.38, "with_it": 4.64}, "d_band_centre_of_the_bonded_atoms_when_clean_eV": 1.09, "largest_move_of_a_slab_atom_Å": 0.29, "wavenumbers_cm-1": "1385i 242 288 408 456 485 1022 1101 1285", "structure_Å": "C1 0.00 0.00 0.98; O2 -0.32 1.06 1.77; H3 0.18 2.08 1.22; Ti(s) -0.28 -1.32 -0.50; Ti(s) -1.26 1.54 -0.04; Si(s) 1.59 0.33 -0.08"}}, "run_times": ["a search for a fragment's poses with the learned potential PET-MAD (75 atoms): 128 s on 16 vCPUs (Intel Xeon).", "a search for a step's saddles with the learned potential PET-MAD (75 atoms): 995 s on 16 vCPUs (Intel Xeon).", "rev-vdW-DF2 search for a saddle and its ends in our DFT code, with the learned potential PET-MAD choosing the steps, 2 runs (75 atoms): 714 to 866 s each on 16 vCPUs (Intel Xeon).", "rev-vdW-DF2 relaxation of a slab in our DFT code (72 atoms): 31 s on 16 vCPUs (AMD EPYC).", "rev-vdW-DF2 single point on a slab in our DFT code, with a search for lower electronic states, 3 runs (72 to 75 atoms): 17 to 330 s each on 16 vCPUs (AMD EPYC, Intel Xeon).", "r²SCAN+rVV10 single point on a slab in our DFT code, with a search for lower electronic states, 2 runs (72 to 75 atoms): 97 to 198 s each on 16 vCPUs (AMD EPYC, Intel Xeon).", "optB88-vdW single point on a slab in our DFT code, with a search for lower electronic states, 2 runs (72 to 75 atoms): 41 s each on 16 vCPUs (AMD EPYC).", "RPBE single point on a slab in our DFT code, with a search for lower electronic states, 2 runs (72 to 75 atoms): 32 to 38 s each on 16 vCPUs (AMD EPYC, Intel Xeon).", "searches for saddles and their ends with a learned potential, and not DFT (75 atoms): 13 s on one shared H100.", "rev-vdW-DF2 force constants of an adsorbate by finite differences in our DFT code (75 atoms): 309 s on 16 vCPUs (Intel Xeon)."]}